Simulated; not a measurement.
{"material": "monolayer SnS on ZrC(100)", "family": "contacts to monolayer semiconductors", "design": {"channel": "SnS", "contact": "ZrC", "face": null}, "system": "monolayer SnS on ZrC(100)", "channel": "SnS", "contact": "ZrC", "contact_structure": "rock salt", "contact_face": "(100)", "method": "One unstrained sheet on a slab of the contact, relaxed in r²SCAN+rVV10 by our DFT code, with 0.1 eV of Gaussian smearing, from a structure that the learned potential PET-MAD had chosen and relaxed. The free sheet's HSE06 band edges, with spin–orbit shifts from r²SCAN in VASP, are placed by the electrostatic potential at the sheet's innermost atoms. The values are the cells' weighted mean.", "check_against_measurements": {"summary": "Against published spectra of 18 monolayers on clean conductors (such as those of Bruix et al.), hole barriers were 0.20 eV off (root mean square, and 0.64 at worst), and the change from one channel to another 0.13 eV off, while three monolayer transistors' electron barriers (Xing et al. and Liu et al.) were 0.16 to 0.63 eV under the calculated ones. The change from one contact to another is much less sure: in those spectra it was 0.23 eV off, no better than predicting no change (0.20), and in devices, mostly of thicker flakes that were calculated as one sheet, it was 0.34 eV off against 0.42, a gain that rests on one laboratory's series, with only 5 of 14 large calculated changes measured at half their size or more. One more measured contact gave no result, as its relaxation didn't settle. A later comparison, with one spectrum each of MoSSe, WSSe, PtTe₂, phosphorene, arsenene and PbI₂ (such as that of Sakano et al.), was worse: their hole barriers were 0.38 eV off (0.73 for phosphorene), and a change of channel 0.41 eV, against 0.73 for predicting none. Beyond those, only the dichalcogenides of Mo and W, PtSe₂, InSe and GaSe were compared. The other properties, the metallic compounds and most of the other contacts weren't.", "properties": {"electron barrier": {"bar": "missed, with an error of 0.23 eV in a change of contact in spectra, against 0.20 for predicting no change, though it met the bar in devices and, over all the spectra, for a change of channel", "least_change_taken_as_resolved": "0.45 eV"}, "hole barrier": {"bar": "missed, with an error of 0.23 eV in a change of contact in spectra, against 0.20 for predicting no change, though it met the bar in devices and, over all the spectra, for a change of channel", "least_change_taken_as_resolved": "0.45 eV"}}, "failed": {"a barrier's change between two contacts, against spectra": "an error in a change of 0.23 eV, against a bar of 0.40 and 0.20 for predicting no change, though it beat that against devices"}}, "limits": "This is an ideal, clean and static contact to an undoped sheet, unlike a metal that is evaporated straight onto one. The free sheet's edges are moved rigidly, which leaves out the contact's screening of the gap and the mixing of their states. Barriers read from transistors can be far lower. Only pure Fe, Co and Ni have spin, and no charge density wave is looked for, though a contact's free top layer can relax into one. The sheet can shift one thin slab's work function by up to about 0.3 eV.", "caution": "Some of these results are doubtful; see the notes after them.", "definitions": "The electron barrier is the sheet's conduction edge less the Fermi level, and the hole barrier the Fermi level less its valence edge. The spacing is between the two facing planes of atoms. The work of separation parts the two without letting either relax.", "free_sheet": {"structure": "puckered", "lattice_A": [3.959, 4.351], "ionisation_energy_eV": 5.134, "electron_affinity_eV": 2.996}, "values": {"electron_barrier_eV": 1.215, "hole_barrier_eV": 0.923, "work_function_of_slab_underside_eV": 4.026, "vacuum_level_change_on_adding_sheet_eV": 0.318, "rigid_work_of_separation_J_per_m2": 0.842, "spacing_between_outer_planes_A": 2.879}, "cells": [{"contact_thickness": "4 planes", "contact_strains": [0.0176, -0.016], "area_A2": 155.03, "weight": 0.5, "values": {"electron_barrier_eV": 1.17, "hole_barrier_eV": 0.968, "work_function_of_slab_underside_eV": 3.956, "vacuum_level_change_on_adding_sheet_eV": 0.331, "rigid_work_of_separation_J_per_m2": 0.854, "spacing_between_outer_planes_A": 2.874}, "largest_force_eV_per_A": 0.015, "structure_from_learned_potential": {"cell_A": [[3.959, 8.701, 0.0], [-15.837, 4.351, 0.0], [0.0, 0.0, 27.097]], "symbols": ["Sn", "Sn", "S", "S", "Sn", "Sn", "S", "S", "Sn", "Sn", "S", "S", "Sn", "Sn", "S", "S", "Sn", "Sn", "S", "S", "Sn", "Sn", "S", "S", "Sn", "Sn", "S", "S", "Sn", "Sn", "S", "S", "Sn", "Sn", "S", "S", "Zr", "Zr", "Zr", "Zr", "Zr", "Zr", "Zr", "Zr", "Zr", "Zr", "Zr", "Zr", "Zr", "Zr", "C", "C", "C", "C", "C", "C", "C", "C", "C", "C", "C", "C", "C", "C", "Zr", "Zr", "Zr", "Zr", "Zr", "Zr", "Zr", "Zr", "Zr", "Zr", "Zr", "Zr", "Zr", "Zr", "C", "C", "C", "C", "C", "C", "C", "C", "C", "C", "C", "C", "C", "C", "Zr", "Zr", "Zr", "Zr", "Zr", "Zr", "Zr", "Zr", "Zr", "Zr", "Zr", "Zr", "Zr", "Zr", "C", "C", "C", "C", "C", "C", "C", "C", "C", "C", "C", "C", "C", "C", "Zr", "Zr", "Zr", "Zr", "Zr", "Zr", "Zr", "Zr", "Zr", "Zr", "Zr", "Zr", "Zr", "Zr", "C", "C", "C", "C", "C", "C", "C", "C", "C", "C", "C", "C", "C", "C"], "positions_A": [[-12.919, 10.601, 16.504], [-11.282, 12.216, 19.68], [-12.91, 10.256, 19.62], [-11.393, 12.939, 16.996], [-13.45, 14.579, 16.75], [-11.366, 16.853, 19.682], [-13.189, 14.911, 19.493], [-11.349, 17.164, 17.104], [-9.251, 9.891, 16.799], [-7.412, 12.362, 19.927], [-9.269, 10.538, 19.353], [-7.53, 12.856, 17.373], [-9.361, 14.755, 16.995], [-7.379, 16.929, 19.951], [-9.408, 15.166, 19.492], [-6.934, 16.649, 17.407], [-5.449, 10.426, 16.562], [-3.474, 12.394, 19.971], [-5.436, 10.737, 19.732], [-3.042, 12.44, 17.388], [-5.521, 14.442, 16.998], [-3.31, 16.661, 19.642], [-4.958, 14.522, 19.497], [-3.214, 17.068, 17.017], [-1.4, 5.737, 16.853], [0.629, 8.014, 19.558], [-1.473, 6.484, 19.323], [0.934, 7.971, 16.918], [-1.425, 10.526, 16.82], [0.662, 12.089, 20.097], [-0.973, 10.155, 19.372], [0.649, 12.733, 17.627], [-1.268, 14.338, 17.025], [0.609, 17.048, 19.537], [-1.256, 15.107, 19.42], [0.573, 17.503, 16.913], [0.048, 0.017, 14.014], [1.947, 4.31, 13.981], [-1.13, 3.113, 13.98], [-4.242, 1.878, 13.965], [0.818, 7.48, 14.031], [-2.268, 6.217, 13.962], [-5.362, 4.988, 13.965], [-8.452, 3.766, 13.981], [-3.372, 9.285, 14.012], [-6.53, 8.05, 14.025], [-9.624, 6.831, 13.969], [-12.711, 5.601, 13.958], [-7.666, 11.229, 13.969], [-10.727, 9.92, 13.959], [-8.646, 8.997, 14.002], [-10.596, 4.654, 13.986], [-9.731, 12.133, 13.969], [2.963, 6.538, 14.128], [-11.742, 7.776, 13.981], [0.987, 2.169, 13.984], [-2.103, 0.927, 14.028], [-1.275, 8.393, 13.983], [-0.132, 5.294, 13.983], [-3.245, 4.04, 14.004], [-6.369, 2.786, 14.015], [-5.52, 10.229, 14.149], [-4.39, 7.145, 13.966], [-7.484, 5.898, 13.986], [-9.757, 12.12, 11.686], [-11.737, 7.769, 11.686], [0.99, 2.175, 11.686], [-2.121, 0.932, 11.686], [2.97, 6.526, 11.686], [-0.141, 5.283, 11.686], [-3.252, 4.04, 11.686], [-6.363, 2.797, 11.686], [-1.273, 8.39, 11.686], [-4.384, 7.148, 11.686], [-7.494, 5.904, 11.686], [-10.605, 4.661, 11.686], [-5.515, 10.255, 11.686], [-8.626, 9.012, 11.686], [-6.505, 8.08, 11.723], [-8.484, 3.729, 11.723], [-7.636, 11.187, 11.723], [-10.747, 9.944, 11.723], [-9.616, 6.837, 11.723], [-12.726, 5.594, 11.723], [-11.878, 13.052, 11.723], [0.848, 7.458, 11.723], [-13.858, 8.701, 11.723], [-1.131, 3.108, 11.723], [-4.242, 1.865, 11.723], [-3.394, 9.323, 11.723], [-2.262, 6.215, 11.723], [-5.373, 4.972, 11.723], [-7.636, 11.187, 9.365], [-9.616, 6.837, 9.365], [-12.726, 5.594, 9.365], [0.0, 0.0, 9.365], [-10.747, 9.944, 9.365], [1.98, 4.351, 9.365], [-1.131, 3.108, 9.365], [-4.242, 1.865, 9.365], [0.848, 7.458, 9.365], [-2.262, 6.215, 9.365], [-5.373, 4.972, 9.365], [-8.484, 3.729, 9.365], [-3.394, 9.323, 9.365], [-6.505, 8.08, 9.365], [-4.384, 7.148, 9.33], [-6.363, 2.797, 9.33], [-5.515, 10.255, 9.33], [-8.626, 9.012, 9.33], [-7.494, 5.904, 9.33], [-10.605, 4.661, 9.33], [-9.757, 12.12, 9.33], [-12.868, 10.877, 9.33], [-11.737, 7.769, 9.33], [-14.848, 6.526, 9.33], [-2.121, 0.932, 9.33], [-1.273, 8.39, 9.33], [-0.141, 5.283, 9.33], [-3.252, 4.04, 9.33], [-5.515, 10.255, 7.07], [-7.494, 5.904, 7.07], [-10.605, 4.661, 7.07], [-9.757, 12.12, 7.07], [-8.626, 9.012, 7.07], [-11.737, 7.769, 7.07], [0.99, 2.175, 7.07], [-2.121, 0.932, 7.07], [2.97, 6.526, 7.07], [-0.141, 5.283, 7.07], [-3.252, 4.04, 7.07], [-6.363, 2.797, 7.07], [-1.273, 8.39, 7.07], [-4.384, 7.148, 7.07], [-2.262, 6.215, 7.0], [-4.242, 1.865, 7.0], [-3.394, 9.323, 7.0], [-6.505, 8.08, 7.0], [-5.373, 4.972, 7.0], [-8.484, 3.729, 7.0], [-7.636, 11.187, 7.0], [-10.747, 9.944, 7.0], [-9.616, 6.837, 7.0], [-12.726, 5.594, 7.0], [0.0, 0.0, 7.0], [0.848, 7.458, 7.0], [-13.858, 8.701, 7.0], [-1.131, 3.108, 7.0]]}, "structure_after_dft": {"cell_A": [[3.959, 8.701, 0.0], [-15.837, 4.351, 0.0], [0.0, 0.0, 27.097]], "symbols": ["Sn", "Sn", "S", "S", "Sn", "Sn", "S", "S", "Sn", "Sn", "S", "S", "Sn", "Sn", "S", "S", "Sn", "Sn", "S", "S", "Sn", "Sn", "S", "S", "Sn", "Sn", "S", "S", "Sn", "Sn", "S", "S", "Sn", "Sn", "S", "S", "Zr", "Zr", "Zr", "Zr", "Zr", "Zr", "Zr", "Zr", "Zr", "Zr", "Zr", "Zr", "Zr", "Zr", "C", "C", "C", "C", "C", "C", "C", "C", "C", "C", "C", "C", "C", "C", "Zr", "Zr", "Zr", "Zr", "Zr", "Zr", "Zr", "Zr", "Zr", "Zr", "Zr", "Zr", "Zr", "Zr", "C", "C", "C", "C", "C", "C", "C", "C", "C", "C", "C", "C", "C", "C", "Zr", "Zr", "Zr", "Zr", "Zr", "Zr", "Zr", "Zr", "Zr", "Zr", "Zr", "Zr", "Zr", "Zr", "C", "C", "C", "C", "C", "C", "C", "C", "C", "C", "C", "C", "C", "C", "Zr", "Zr", "Zr", "Zr", "Zr", "Zr", "Zr", "Zr", "Zr", "Zr", "Zr", "Zr", "Zr", "Zr", "C", "C", "C", "C", "C", "C", "C", "C", "C", "C", "C", "C", "C", "C"], "positions_A": [[-12.924, 10.588, 16.543], [-11.309, 12.187, 19.765], [-12.944, 10.239, 19.68], [-11.401, 12.934, 17.051], [-13.414, 14.618, 16.862], [-11.363, 16.888, 19.708], [-13.195, 14.923, 19.504], [-11.276, 17.211, 17.107], [-9.419, 9.832, 16.865], [-7.428, 12.299, 19.934], [-9.32, 10.504, 19.372], [-7.57, 12.793, 17.384], [-9.373, 14.74, 17.038], [-7.476, 16.862, 20.078], [-9.458, 15.118, 19.543], [-7.005, 16.566, 17.547], [-5.45, 10.446, 16.64], [-3.49, 12.346, 19.975], [-5.453, 10.651, 19.722], [-3.047, 12.442, 17.4], [-5.576, 14.424, 17.051], [-3.342, 16.688, 19.637], [-4.975, 14.473, 19.528], [-3.259, 17.123, 16.991], [-1.386, 5.757, 16.887], [0.638, 8.02, 19.582], [-1.451, 6.475, 19.34], [0.949, 7.994, 16.915], [-1.421, 10.51, 16.84], [0.651, 12.102, 20.109], [-0.98, 10.165, 19.378], [0.656, 12.778, 17.646], [-1.276, 14.367, 17.06], [0.59, 17.046, 19.583], [-1.277, 15.142, 19.451], [0.548, 17.49, 16.915], [0.039, 0.015, 14.011], [1.945, 4.32, 13.977], [-1.133, 3.102, 13.975], [-4.249, 1.875, 13.958], [0.832, 7.498, 14.021], [-2.258, 6.218, 13.959], [-5.365, 4.998, 13.957], [-8.455, 3.754, 13.973], [-3.384, 9.279, 14.003], [-6.526, 8.067, 14.019], [-9.617, 6.825, 13.968], [-12.718, 5.601, 13.952], [-7.652, 11.228, 13.953], [-10.718, 9.929, 13.954], [-8.65, 9.0, 13.988], [-10.609, 4.656, 13.976], [-9.728, 12.136, 13.965], [2.962, 6.531, 14.141], [-11.735, 7.765, 13.987], [0.98, 2.169, 13.986], [-2.117, 0.924, 13.988], [-1.275, 8.388, 13.974], [-0.149, 5.277, 13.975], [-3.253, 4.037, 14.001], [-6.369, 2.786, 14.01], [-5.524, 10.225, 14.13], [-4.39, 7.136, 13.961], [-7.488, 5.888, 13.977], [-9.757, 12.12, 11.673], [-11.737, 7.769, 11.673], [0.99, 2.175, 11.673], [-2.121, 0.932, 11.673], [2.97, 6.526, 11.673], [-0.141, 5.283, 11.673], [-3.252, 4.04, 11.673], [-6.363, 2.797, 11.673], [-1.273, 8.39, 11.673], [-4.384, 7.148, 11.673], [-7.494, 5.904, 11.673], [-10.605, 4.661, 11.673], [-5.515, 10.255, 11.673], [-8.626, 9.012, 11.673], [-6.505, 8.08, 11.695], [-8.484, 3.729, 11.695], [-7.636, 11.187, 11.695], [-10.747, 9.944, 11.695], [-9.616, 6.837, 11.695], [-12.726, 5.594, 11.695], [-11.878, 13.052, 11.695], [0.848, 7.458, 11.695], [-13.858, 8.701, 11.695], [-1.131, 3.108, 11.695], [-4.242, 1.865, 11.695], [-3.394, 9.323, 11.695], [-2.262, 6.215, 11.695], [-5.373, 4.972, 11.695], [-7.636, 11.187, 9.348], [-9.616, 6.837, 9.348], [-12.726, 5.594, 9.348], [0.0, 0.0, 9.348], [-10.747, 9.944, 9.348], [1.98, 4.351, 9.348], [-1.131, 3.108, 9.348], [-4.242, 1.865, 9.348], [0.848, 7.458, 9.348], [-2.262, 6.215, 9.348], [-5.373, 4.972, 9.348], [-8.484, 3.729, 9.348], [-3.394, 9.323, 9.348], [-6.505, 8.08, 9.348], [-4.384, 7.148, 9.319], [-6.363, 2.797, 9.319], [-5.515, 10.255, 9.319], [-8.626, 9.012, 9.319], [-7.494, 5.904, 9.319], [-10.605, 4.661, 9.319], [-9.757, 12.12, 9.319], [-12.868, 10.877, 9.319], [-11.737, 7.769, 9.319], [-14.848, 6.526, 9.319], [-2.121, 0.932, 9.319], [-1.273, 8.39, 9.319], [-0.141, 5.283, 9.319], [-3.252, 4.04, 9.319], [-5.515, 10.255, 7.064], [-7.494, 5.904, 7.064], [-10.605, 4.661, 7.064], [-9.757, 12.12, 7.064], [-8.626, 9.012, 7.064], [-11.737, 7.769, 7.064], [0.99, 2.175, 7.064], [-2.121, 0.932, 7.064], [2.97, 6.526, 7.064], [-0.141, 5.283, 7.064], [-3.252, 4.04, 7.064], [-6.363, 2.797, 7.064], [-1.273, 8.39, 7.064], [-4.384, 7.148, 7.064], [-2.262, 6.215, 7.011], [-4.242, 1.865, 7.011], [-3.394, 9.323, 7.011], [-6.505, 8.08, 7.011], [-5.373, 4.972, 7.011], [-8.484, 3.729, 7.011], [-7.636, 11.187, 7.011], [-10.747, 9.944, 7.011], [-9.616, 6.837, 7.011], [-12.726, 5.594, 7.011], [0.0, 0.0, 7.011], [0.848, 7.458, 7.011], [-13.858, 8.701, 7.011], [-1.131, 3.108, 7.011]]}}, {"contact_thickness": "5 planes", "contact_strains": [0.0176, -0.016], "area_A2": 155.03, "weight": 0.5, "values": {"electron_barrier_eV": 1.26, "hole_barrier_eV": 0.878, "work_function_of_slab_underside_eV": 4.096, "vacuum_level_change_on_adding_sheet_eV": 0.305, "rigid_work_of_separation_J_per_m2": 0.829, "spacing_between_outer_planes_A": 2.883}, "largest_force_eV_per_A": 0.027, "structure_from_learned_potential": {"cell_A": [[3.959, 8.701, 0.0], [-15.837, 4.351, 0.0], [0.0, 0.0, 29.405]], "symbols": ["Sn", "Sn", "S", "S", "Sn", "Sn", "S", "S", "Sn", "Sn", "S", "S", "Sn", "Sn", "S", "S", "Sn", "Sn", "S", "S", "Sn", "Sn", "S", "S", "Sn", "Sn", "S", "S", "Sn", "Sn", "S", "S", "Sn", "Sn", "S", "S", "Zr", "Zr", "Zr", "Zr", "Zr", "Zr", "Zr", "Zr", "Zr", "Zr", "Zr", "Zr", "Zr", "Zr", "C", "C", "C", "C", "C", "C", "C", "C", "C", "C", "C", "C", "C", "C", "Zr", "Zr", "Zr", "Zr", "Zr", "Zr", "Zr", "Zr", "Zr", "Zr", "Zr", "Zr", "Zr", "Zr", "C", "C", "C", "C", "C", "C", "C", "C", "C", "C", "C", "C", "C", "C", "Zr", "Zr", "Zr", "Zr", "Zr", "Zr", "Zr", "Zr", "Zr", "Zr", "Zr", "Zr", "Zr", "Zr", "C", "C", "C", "C", "C", "C", "C", "C", "C", "C", "C", "C", "C", "C", "Zr", "Zr", "Zr", "Zr", "Zr", "Zr", "Zr", "Zr", "Zr", "Zr", "Zr", "Zr", "Zr", "Zr", "C", "C", "C", "C", "C", "C", "C", "C", "C", "C", "C", "C", "C", "C", "Zr", "Zr", "Zr", "Zr", "Zr", "Zr", "Zr", "Zr", "Zr", "Zr", "Zr", "Zr", "Zr", "Zr", "C", "C", "C", "C", "C", "C", "C", "C", "C", "C", "C", "C", "C", "C"], "positions_A": [[-20.491, 12.691, 19.151], [-18.79, 14.924, 22.396], [-20.674, 13.15, 21.745], [-18.794, 15.412, 19.854], [-20.732, 17.1, 19.324], [-18.711, 19.612, 22.01], [-20.734, 17.78, 21.732], [-18.608, 19.892, 19.423], [-16.921, 12.88, 18.933], [-14.913, 14.957, 22.262], [-16.824, 13.265, 22.193], [-14.914, 15.302, 19.659], [-16.852, 17.079, 19.322], [-14.73, 19.353, 22.02], [-16.759, 17.658, 21.812], [-14.678, 19.506, 19.381], [-12.819, 12.834, 19.286], [-10.823, 14.841, 22.405], [-12.862, 13.187, 21.849], [-10.813, 15.26, 19.909], [-12.82, 16.939, 19.356], [-10.864, 19.468, 21.978], [-12.759, 17.57, 21.797], [-10.881, 19.909, 19.364], [-8.728, 8.825, 18.969], [-6.898, 10.623, 22.118], [-8.804, 8.916, 22.133], [-6.975, 11.076, 19.477], [-8.971, 12.893, 19.254], [-6.87, 15.117, 22.018], [-8.807, 13.17, 21.874], [-6.912, 15.444, 19.451], [-8.904, 17.032, 19.233], [-6.835, 19.324, 22.144], [-8.899, 17.664, 21.741], [-6.841, 19.681, 19.53], [-0.003, 0.019, 16.319], [1.977, 4.35, 16.322], [-1.122, 3.116, 16.318], [-4.206, 1.898, 16.334], [0.88, 7.427, 16.357], [-2.283, 6.186, 16.388], [-5.387, 4.971, 16.341], [-8.468, 3.742, 16.307], [-3.428, 9.362, 16.34], [-6.488, 8.045, 16.332], [-9.656, 6.793, 16.351], [-12.734, 5.59, 16.34], [-7.592, 11.212, 16.368], [-10.778, 9.979, 16.358], [-8.62, 8.993, 16.569], [-10.611, 4.649, 16.355], [-9.748, 12.108, 16.367], [2.981, 6.537, 16.357], [-11.73, 7.78, 16.35], [0.995, 2.179, 16.367], [-2.126, 0.925, 16.346], [-1.267, 8.372, 16.539], [-0.143, 5.288, 16.334], [-3.241, 4.036, 16.361], [-6.35, 2.79, 16.36], [-5.503, 10.264, 16.34], [-4.404, 7.139, 16.368], [-7.509, 5.898, 16.322], [-9.757, 12.12, 14.043], [-11.737, 7.769, 14.043], [0.99, 2.175, 14.043], [-2.121, 0.932, 14.043], [2.97, 6.526, 14.043], [-0.141, 5.283, 14.043], [-3.252, 4.04, 14.043], [-6.363, 2.797, 14.043], [-1.273, 8.39, 14.043], [-4.384, 7.148, 14.043], [-7.494, 5.904, 14.043], [-10.605, 4.661, 14.043], [-5.515, 10.255, 14.043], [-8.626, 9.012, 14.043], [-6.505, 8.08, 14.085], [-8.484, 3.729, 14.085], [-7.636, 11.187, 14.085], [-10.747, 9.944, 14.085], [-9.616, 6.837, 14.085], [-12.726, 5.594, 14.085], [-11.878, 13.052, 14.085], [0.848, 7.458, 14.085], [-13.858, 8.701, 14.085], [-1.131, 3.108, 14.085], [-4.242, 1.865, 14.085], [-3.394, 9.323, 14.085], [-2.262, 6.215, 14.085], [-5.373, 4.972, 14.085], [-7.636, 11.187, 11.7], [-9.616, 6.837, 11.7], [-12.726, 5.594, 11.7], [0.0, 0.0, 11.7], [-10.747, 9.944, 11.7], [1.98, 4.351, 11.7], [-1.131, 3.108, 11.7], [-4.242, 1.865, 11.7], [0.848, 7.458, 11.7], [-2.262, 6.215, 11.7], [-5.373, 4.972, 11.7], [-8.484, 3.729, 11.7], [-3.394, 9.323, 11.7], [-6.505, 8.08, 11.7], [-4.384, 7.148, 11.7], [-6.363, 2.797, 11.7], [-5.515, 10.255, 11.7], [-8.626, 9.012, 11.7], [-7.494, 5.904, 11.7], [-10.605, 4.661, 11.7], [-9.757, 12.12, 11.7], [-12.868, 10.877, 11.7], [-11.737, 7.769, 11.7], [-14.848, 6.526, 11.7], [-2.121, 0.932, 11.7], [-1.273, 8.39, 11.7], [-0.141, 5.283, 11.7], [-3.252, 4.04, 11.7], [-5.515, 10.255, 9.371], [-7.494, 5.904, 9.371], [-10.605, 4.661, 9.371], [-9.757, 12.12, 9.371], [-8.626, 9.012, 9.371], [-11.737, 7.769, 9.371], [0.99, 2.175, 9.371], [-2.121, 0.932, 9.371], [2.97, 6.526, 9.371], [-0.141, 5.283, 9.371], [-3.252, 4.04, 9.371], [-6.363, 2.797, 9.371], [-1.273, 8.39, 9.371], [-4.384, 7.148, 9.371], [-2.262, 6.215, 9.337], [-4.242, 1.865, 9.337], [-3.394, 9.323, 9.337], [-6.505, 8.08, 9.337], [-5.373, 4.972, 9.337], [-8.484, 3.729, 9.337], [-7.636, 11.187, 9.337], [-10.747, 9.944, 9.337], [-9.616, 6.837, 9.337], [-12.726, 5.594, 9.337], [0.0, 0.0, 9.337], [0.848, 7.458, 9.337], [-13.858, 8.701, 9.337], [-1.131, 3.108, 9.337], [-3.394, 9.323, 7.076], [-5.373, 4.972, 7.076], [-8.484, 3.729, 7.076], [-7.636, 11.187, 7.076], [-6.505, 8.08, 7.076], [-9.616, 6.837, 7.076], [-12.726, 5.594, 7.076], [-11.878, 13.052, 7.076], [-10.747, 9.944, 7.076], [-13.858, 8.701, 7.076], [-1.131, 3.108, 7.076], [-4.242, 1.865, 7.076], [0.848, 7.458, 7.076], [-2.262, 6.215, 7.076], [-0.141, 5.283, 7.0], [-2.121, 0.932, 7.0], [-1.273, 8.39, 7.0], [-4.384, 7.148, 7.0], [-3.252, 4.04, 7.0], [-6.363, 2.797, 7.0], [-5.515, 10.255, 7.0], [-8.626, 9.012, 7.0], [-7.494, 5.904, 7.0], [-10.605, 4.661, 7.0], [-9.757, 12.12, 7.0], [-12.868, 10.877, 7.0], [-11.737, 7.769, 7.0], [-14.848, 6.526, 7.0]]}, "structure_after_dft": {"cell_A": [[3.959, 8.701, 0.0], [-15.837, 4.351, 0.0], [0.0, 0.0, 29.405]], "symbols": ["Sn", "Sn", "S", "S", "Sn", "Sn", "S", "S", "Sn", "Sn", "S", "S", "Sn", "Sn", "S", "S", "Sn", "Sn", "S", "S", "Sn", "Sn", "S", "S", "Sn", "Sn", "S", "S", "Sn", "Sn", "S", "S", "Sn", "Sn", "S", "S", "Zr", "Zr", "Zr", "Zr", "Zr", "Zr", "Zr", "Zr", "Zr", "Zr", "Zr", "Zr", "Zr", "Zr", "C", "C", "C", "C", "C", "C", "C", "C", "C", "C", "C", "C", "C", "C", "Zr", "Zr", "Zr", "Zr", "Zr", "Zr", "Zr", "Zr", "Zr", "Zr", "Zr", "Zr", "Zr", "Zr", "C", "C", "C", "C", "C", "C", "C", "C", "C", "C", "C", "C", "C", "C", "Zr", "Zr", "Zr", "Zr", "Zr", "Zr", "Zr", "Zr", "Zr", "Zr", "Zr", "Zr", "Zr", "Zr", "C", "C", "C", "C", "C", "C", "C", "C", "C", "C", "C", "C", "C", "C", "Zr", "Zr", "Zr", "Zr", "Zr", "Zr", "Zr", "Zr", "Zr", "Zr", "Zr", "Zr", "Zr", "Zr", "C", "C", "C", "C", "C", "C", "C", "C", "C", "C", "C", "C", "C", "C", "Zr", "Zr", "Zr", "Zr", "Zr", "Zr", "Zr", "Zr", "Zr", "Zr", "Zr", "Zr", "Zr", "Zr", "C", "C", "C", "C", "C", "C", "C", "C", "C", "C", "C", "C", "C", "C"], "positions_A": [[-20.401, 12.767, 19.193], [-18.726, 14.938, 22.466], [-20.641, 13.21, 21.755], [-18.766, 15.506, 19.952], [-20.69, 17.159, 19.356], [-18.695, 19.665, 22.01], [-20.706, 17.854, 21.75], [-18.581, 20.046, 19.376], [-16.934, 12.898, 18.976], [-14.912, 14.957, 22.259], [-16.81, 13.231, 22.153], [-14.915, 15.33, 19.645], [-16.833, 17.135, 19.346], [-14.7, 19.393, 22.06], [-16.754, 17.734, 21.812], [-14.627, 19.491, 19.384], [-12.828, 12.894, 19.298], [-10.812, 14.858, 22.435], [-12.881, 13.229, 21.848], [-10.808, 15.293, 19.945], [-12.821, 17.0, 19.392], [-10.851, 19.484, 21.998], [-12.734, 17.596, 21.838], [-10.896, 19.949, 19.349], [-8.731, 8.859, 19.05], [-6.859, 10.657, 22.111], [-8.769, 8.95, 22.12], [-6.958, 11.122, 19.459], [-8.967, 12.942, 19.285], [-6.848, 15.182, 22.032], [-8.791, 13.203, 21.878], [-6.83, 15.513, 19.442], [-8.912, 17.034, 19.269], [-6.806, 19.36, 22.152], [-8.862, 17.683, 21.743], [-6.843, 19.735, 19.537], [-0.006, 0.014, 16.316], [1.987, 4.351, 16.326], [-1.125, 3.125, 16.318], [-4.212, 1.883, 16.336], [0.868, 7.424, 16.357], [-2.28, 6.203, 16.388], [-5.379, 4.965, 16.34], [-8.475, 3.745, 16.306], [-3.426, 9.349, 16.335], [-6.504, 8.037, 16.335], [-9.655, 6.806, 16.354], [-12.731, 5.582, 16.338], [-7.598, 11.199, 16.366], [-10.767, 9.985, 16.35], [-8.626, 8.99, 16.558], [-10.615, 4.649, 16.348], [-9.759, 12.113, 16.353], [2.985, 6.537, 16.351], [-11.744, 7.767, 16.338], [0.993, 2.178, 16.365], [-2.126, 0.934, 16.349], [-1.268, 8.368, 16.519], [-0.136, 5.281, 16.333], [-3.243, 4.031, 16.353], [-6.364, 2.79, 16.355], [-5.504, 10.257, 16.343], [-4.406, 7.128, 16.356], [-7.509, 5.884, 16.315], [-9.757, 12.12, 14.035], [-11.737, 7.769, 14.035], [0.99, 2.175, 14.035], [-2.121, 0.932, 14.035], [2.97, 6.526, 14.035], [-0.141, 5.283, 14.035], [-3.252, 4.04, 14.035], [-6.363, 2.797, 14.035], [-1.273, 8.39, 14.035], [-4.384, 7.148, 14.035], [-7.494, 5.904, 14.035], [-10.605, 4.661, 14.035], [-5.515, 10.255, 14.035], [-8.626, 9.012, 14.035], [-6.505, 8.08, 14.065], [-8.484, 3.729, 14.065], [-7.636, 11.187, 14.065], [-10.747, 9.944, 14.065], [-9.616, 6.837, 14.065], [-12.726, 5.594, 14.065], [-11.878, 13.052, 14.065], [0.848, 7.458, 14.065], [-13.858, 8.701, 14.065], [-1.131, 3.108, 14.065], [-4.242, 1.865, 14.065], [-3.394, 9.323, 14.065], [-2.262, 6.215, 14.065], [-5.373, 4.972, 14.065], [-7.636, 11.187, 11.698], [-9.616, 6.837, 11.698], [-12.726, 5.594, 11.698], [0.0, 0.0, 11.698], [-10.747, 9.944, 11.698], [1.98, 4.351, 11.698], [-1.131, 3.108, 11.698], [-4.242, 1.865, 11.698], [0.848, 7.458, 11.698], [-2.262, 6.215, 11.698], [-5.373, 4.972, 11.698], [-8.484, 3.729, 11.698], [-3.394, 9.323, 11.698], [-6.505, 8.08, 11.698], [-4.384, 7.148, 11.694], [-6.363, 2.797, 11.694], [-5.515, 10.255, 11.694], [-8.626, 9.012, 11.694], [-7.494, 5.904, 11.694], [-10.605, 4.661, 11.694], [-9.757, 12.12, 11.694], [-12.868, 10.877, 11.694], [-11.737, 7.769, 11.694], [-14.848, 6.526, 11.694], [-2.121, 0.932, 11.694], [-1.273, 8.39, 11.694], [-0.141, 5.283, 11.694], [-3.252, 4.04, 11.694], [-5.515, 10.255, 9.36], [-7.494, 5.904, 9.36], [-10.605, 4.661, 9.36], [-9.757, 12.12, 9.36], [-8.626, 9.012, 9.36], [-11.737, 7.769, 9.36], [0.99, 2.175, 9.36], [-2.121, 0.932, 9.36], [2.97, 6.526, 9.36], [-0.141, 5.283, 9.36], [-3.252, 4.04, 9.36], [-6.363, 2.797, 9.36], [-1.273, 8.39, 9.36], [-4.384, 7.148, 9.36], [-2.262, 6.215, 9.326], [-4.242, 1.865, 9.326], [-3.394, 9.323, 9.326], [-6.505, 8.08, 9.326], [-5.373, 4.972, 9.326], [-8.484, 3.729, 9.326], [-7.636, 11.187, 9.326], [-10.747, 9.944, 9.326], [-9.616, 6.837, 9.326], [-12.726, 5.594, 9.326], [0.0, 0.0, 9.326], [0.848, 7.458, 9.326], [-13.858, 8.701, 9.326], [-1.131, 3.108, 9.326], [-3.394, 9.323, 7.076], [-5.373, 4.972, 7.076], [-8.484, 3.729, 7.076], [-7.636, 11.187, 7.076], [-6.505, 8.08, 7.076], [-9.616, 6.837, 7.076], [-12.726, 5.594, 7.076], [-11.878, 13.052, 7.076], [-10.747, 9.944, 7.076], [-13.858, 8.701, 7.076], [-1.131, 3.108, 7.076], [-4.242, 1.865, 7.076], [0.848, 7.458, 7.076], [-2.262, 6.215, 7.076], [-0.141, 5.283, 7.021], [-2.121, 0.932, 7.021], [-1.273, 8.39, 7.021], [-4.384, 7.148, 7.021], [-3.252, 4.04, 7.021], [-6.363, 2.797, 7.021], [-5.515, 10.255, 7.021], [-8.626, 9.012, 7.021], [-7.494, 5.904, 7.021], [-10.605, 4.661, 7.021], [-9.757, 12.12, 7.021], [-12.868, 10.877, 7.021], [-11.737, 7.769, 7.021], [-14.848, 6.526, 7.021]]}}], "notes_on_the_results": {"notes": ["in the first cell, the atoms of the sheet's lowest plane lie from 2.55 to 3.07 Å over the contact's top plane, and the barriers are means over places that differ by up to 0.28 eV", "a bond in the sheet has changed by over 10%, so the barriers only say where the free sheet's edges would lie"]}, "run_times": ["starting structure from the learned potential PET-MAD, 2 runs (148 to 176 atoms): 136 to 145 s each on 16 vCPUs (Intel Xeon).", "r²SCAN+rVV10 relaxation in our DFT code, 2 runs (148 to 176 atoms): 701 to 1,719 s each on 60 vCPUs (AMD EPYC, Intel Xeon).", "r²SCAN+rVV10 single point in our DFT code, 2 runs (148 to 176 atoms): 286 to 620 s each on 60 vCPUs (AMD EPYC, Intel Xeon).", "r²SCAN+rVV10 single points on the whole and its two parts in our DFT code, 2 runs (148 to 176 atoms): 276 to 382 s each on 60 vCPUs (AMD EPYC)."]}